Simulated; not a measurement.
{"formula": "V4AgGaC2", "space_group": "P-6m2", "property": "relaxed structure and formation energy", "method": {"name": "r²SCAN", "program": "dft", "known_error": "On alloys and other crystals with few anions or none in our tests, it missed measured formation enthalpies by 0.05 eV per atom and volumes by 1.5% on average. Its competing phases and elements may have used any of our builds. Put on one zero, their energies agreed within 0.13 meV per atom in nine of ten, but about one magnetic run in fifty ended in another state."}, "notes": ["A learned potential took the relaxation's first steps, and DFT finished it. No distortion of lower symmetry was looked for, except any that an order of spins or orbitals brings, so the crystal may be unstable against one.", "The hull is built from a list of measured and predicted phases of these elements, in the same method. Most of those were relaxed by a learned potential and then loosely by DFT, which in a few left the potential's cell as it was.", "In our tests the cohesive energies of 22 transition metals missed by 0.4 eV per atom on average, and a compound carries its elements' errors in proportion.", "The states at the Fermi level are averaged over about 0.1 eV.", "A label such as V1 counts that element's sites, in the structure's order.", "Our list of phases has no other structure of this formula, so none was compared."], "structure": {"cell": {"a": 2.915, "c": 13.192}, "sites": [["V", "2g", 0, 0, 0.3405], ["V", "2h", "1/3", "2/3", 0.1761], ["Ag", "1a", 0, 0, 0], ["Ga", "1d", "1/3", "2/3", 0.5], ["C", "2i", "2/3", "1/3", 0.2565]], "relaxed_in": "r²SCAN", "before_relaxation": {"source": "a calculated one from the Open Quantum Materials Database", "space_group": "P-6m2", "cell": {"a": 2.932, "c": 13.237}, "sites": [["V", "2g", 0, 0, 0.3401], ["V", "2h", "1/3", "2/3", 0.1764], ["Ag", "1a", 0, 0, 0], ["Ga", "1d", "1/3", "2/3", 0.5], ["C", "2i", "2/3", "1/3", 0.2566]]}}, "values": {"formation_energy_eV_per_atom": -0.431, "energy_above_hull_meV_per_atom": 76, "cohesive_energy_eV_per_atom": 5.38, "band_gap_eV": 0.0, "states_at_fermi_level_per_eV_per_atom": 0.5, "unenhanced_sommerfeld_coefficient_mJ_per_K2_per_mol_of_atoms": 1.19, "density_g_per_cm3": 6.93, "volume_Å3_per_atom": 12.14, "magnetic_order": "none", "dimensions_of_bonding": 3, "is_polar": false, "nearest_neighbours_Å": {"V–C": 1.99, "V–Ga": 2.69, "V–Ag": 2.87}, "neighbours": {"V1": "3 C at 2.02 Å, 3 Ga at 2.69 Å and 9 V (3 at 2.74 and 6 at 2.92 Å)", "V2": "3 C at 1.99 Å, 9 V (3 at 2.74 and 6 at 2.92 Å) and 3 Ag at 2.87 Å", "Ag": "6 V at 2.87 Å and 6 Ag at 2.92 Å [anticuboctahedron]", "Ga": "6 V at 2.69 Å and 6 Ga at 2.92 Å [anticuboctahedron]", "C": "6 V (3 at 1.99 and 3 at 2.02 Å) [CV₆ octahedron, angles 87 to 94°]"}, "lowest_mixture_of_other_formulas": [{"formula": "V2GaC", "space_group": "P6_3/mmc", "share_of_atoms": 0.5, "formation_energy_eV_per_atom": -0.586, "structure_is_from": "the Materials Project"}, {"formula": "V2C", "space_group": "Pnma", "share_of_atoms": 0.375, "formation_energy_eV_per_atom": -0.572, "structure_is_by_analogy": true}, {"formula": "Ag", "share_of_atoms": 0.125}], "energy_above_that_mixture_meV_per_atom": 76}, "notes_on_the_results": {"notes": ["Through its 3 C, each V shares edges with 3 V, and corners with 9 V (V–C–V 93 to 179°). That count leaves out Ag and Ga.", "The formation energy is relative to bcc V, fcc Ag, α-Ga and graphite.", "The V₂C in the mixture lies 9 meV per atom below a measured form, which is in space group Pbcn (COD 1533881).", "No lower state came from starting with parallel or opposed spins."]}, "run_times": {"relaxation_and_ground_state": ["The learned potential PET-OMat, first guess at the structure, which DFT may not use (8 atoms): 7 s on 4 vCPUs (AMD EPYC).", "r²SCAN single point, 12 runs: from 7 s (8 atoms, 432 k-points, light settings) to 40 s (16 atoms, 288 k-points, spin-polarised, light settings) on 4 vCPUs (AMD EPYC), summing to 3.0 min.", "r²SCAN single point, 4 runs (16 atoms, 288 k-points, spin-polarised, light settings): 19 to 22 s each on 16 vCPUs (AMD EPYC), summing to 83 s.", "r²SCAN relaxation (8 atoms, 507 k-points, 5 steps): 20 s on 4 vCPUs (AMD EPYC).", "r²SCAN single point with band energies (8 atoms, 588 k-points, bands at 174 k-points): 15 s on 4 vCPUs (AMD EPYC).", "Together these used 37 vCPU-minutes."]}}